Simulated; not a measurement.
{"formula": "Mg2SnO4", "space_group": "Pbam", "property": "spin–orbit splittings at the band edges", "method": {"name": "r²SCAN with spin–orbit coupling", "program": "dft", "known_error": "In our tests on 11 semiconductors with no atom heavier than tellurium, r²SCAN's split-off energies were typically 5% under the measured ones (in Carrier and Wei, arXiv:cond-mat/0403409), while its gaps are usually too narrow, and its spin splittings have had only one test against measurement (Sakano et al., arXiv:1205.3005)."}, "notes": ["The bands, and so the gap, were made self-consistent with spin–orbit coupling, with no atom moved.", "The crystal has an inversion, which with time reversal keeps every level twofold, so no band's spins are split.", "The remaining notes are on the crystal's structure and ground state.", "The gap in r²SCAN is typically 20 to 30% too narrow, by our tests."], "caution": "The crystal's structure or ground state is in some doubt; see the notes after the results.", "structure": {"cell": {"a": 5.149, "b": 9.828, "c": 3.069}, "sites": [["Mg", "4g", 0.0191, 0.288, 0], ["Sn", "2b", 0, 0, 0.5], ["O", "4g", 0.2903, 0.5886, 0], ["O", "4h", 0.2196, 0.8243, 0.5]], "relaxed_in": "r²SCAN", "starting_structure": "a calculated one from the Materials Project"}, "values": {"r²SCAN_gap_without_the_coupling_eV": 3.74, "r²SCAN_gap_with_the_coupling_eV": 3.75, "valence_top_at": "Γ", "conduction_bottom_at": "Γ", "valence_spin_splitting_meV": 0, "valence_spin_splitting_coefficient_α_eV_Å": 0, "conduction_spin_splitting_meV": 0, "conduction_spin_splitting_coefficient_α_eV_Å": 0}, "ground_state": {"method": "r²SCAN", "program": "dft", "energy_above_hull_meV_per_atom": 43, "magnetic_order": "none"}, "notes_on_the_results": {"notes": ["Without the coupling, neither edge is a threefold level that lies clear of the other bands, so no split-off energy is given.", "The remaining notes are on the crystal's structure and ground state.", "The crystal's relaxation moved far from the starting structure.", "The crystal lies 43 meV per atom above another structure of this formula, one from Alexandria in space group P4_122."]}, "run_times": {"this_property": ["r²SCAN+SOC single point with band energies (14 atoms, 64 k-points, with a search for the band edges over many further k-points): 11 s on 16 vCPUs (AMD EPYC)."]}}